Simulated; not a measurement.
{"title": "Selective deposition: RuCp₂ [bis(cyclopentadienyl)ruthenium] on a layer of the inhibitor BuPO₃H₂ [butylphosphonic acid] on methylated amorphous SiO₂ (a model of SiOCH), with 2.8 Si–CH₃ and 1.4 OH per nm²", "layer": {"each_molecule_binds_by": "BuPO₃H₂ + OH* → PC₄H₁₀O₃* + H₂O", "molecules_in_the_full_cell": 1, "molecules_per_nm2": 0.7, "note": "The layer is taken as given here, whether or not it would form and last at a process's temperature."}, "notation": "A star marks what is bound to the surface, and an inhibitor's group is written as its formula in square brackets.", "series": [{"series": "Selective deposition: RuCp₂ [bis(cyclopentadienyl)ruthenium] on a layer of BuPO₃H₂ [butylphosphonic acid] on each surface", "what_changes": "the surface"}, {"series": "Selective deposition: each precursor on a layer of BuPO₃H₂ [butylphosphonic acid] on methylated amorphous SiO₂ (a model of SiOCH), with 2.8 Si–CH₃ and 1.4 OH per nm²", "what_changes": "the precursor"}, {"series": "Selective deposition: RuCp₂ [bis(cyclopentadienyl)ruthenium] on a layer of each inhibitor on methylated amorphous SiO₂ (a model of SiOCH), with 2.8 Si–CH₃ and 1.4 OH per nm²", "what_changes": "the inhibitor"}], "method": {"slab": "The slab was cut from a glass that the learned potential PET-MAD-S 1.6 quenched from the melt, and that r²SCAN+rVV10 relaxed to zero stress. Its lower part is held, and the cut bonds there are capped with H or OH. That potential chose which silanols to condense, and CH₃ then took the place of four of the six OH that were left. One OH lies in the open, and the other is sheltered, on a Si that also bears a CH₃. r²SCAN+rVV10 relaxed that, and found none of a learned potential's annealed forms lower. Learned potentials proposed the layer's packing. For this record DFT relaxed all but the 34 held atoms of the slab's 125 (Si₂₉PC₈H₂₉O₅₈), in a periodic cell of 12.05 by 12.04 Å at 91° (1.45 nm²) that is 27.5 Å high.", "dft": "Plane-wave PAW DFT, with a cutoff of 540 eV (around which the plane waves fade out), the Γ point alone, Gaussian smearing of 0.01 eV and a dipole correction. Each gas is one molecule in a box, at the same cutoff. Structures were converged on r²SCAN+rVV10's own forces, to 0.05 eV/Å, or at worst 0.1, unless a doubt says otherwise, by our optimiser, in which a learned potential only chooses the next point. Each energy is then a single point with a search for lower electronic states, magnetic ones included. The values in HSE06-D3(BJ), optB88-vdW, rev-vdW-DF2 and ωB97M-V are such single points on r²SCAN+rVV10's structures, and not those methods' own minima or saddles.", "search": "The structures were proposed by the potential PET-MAD (PET-MAD-S 1.6, learned from r²SCAN without spin), with D3(BJ) added. For binding, the whole precursor was dropped on the layer from up to 32 starts, and the lowest were briefly annealed with the layer. A reaction's own start counts as bound too, unless the potential's way in to it has a hump that would hinder it. A lower start behind such a hump is noted, or listed as a reaction if it binds by over 1.8 eV. Each search's energies count from the lowest, in DFT, of a few forms of the layer alone, among them any lower one that it had itself made. These reactions were searched, unless a note says otherwise: the sort that is fastest on the clean face and up to two others, at the roomiest places that the layer leaves, and the likeliest of a few sorts of attack on the inhibitor. For each, the precursor was lowered into the layer from up to 32 starts, held with its bonds half made, and annealed. The lowest structures were climbed to saddles, or scanned along those bonds. Where the top was low, the precursor was also drawn back out by stages, to look for a higher point on its way in. DFT then converged the best path's top and its products, but didn't follow the path between them. A saddle has a negative curvature in DFT along the reacting bonds, and may have soft unstable motions besides. Where none was reached, the top is a structure that springs held, without the springs' energy, which can lie above or below the true saddle. Where the way in has a top too, the values are for the one whose free energy at 500 K is estimated to be higher, and each rate takes whichever is higher by its own method and temperature. A second learned potential also annealed some of the best structures, and its structure is used where DFT found that clearly lower. A lower pose or path, or another reaction altogether, may exist.", "states": "All of these are r²SCAN+rVV10's, unless a key names another method. An atom's number is its place in the cell, and a bonded neighbour is any atom within about 1.3 times the sum of the covalent radii, which at a saddle can be a mere contact. Energies count from the surface before the step, with any arriving gas far away. A slab's gap and edges are those of the whole thin slab at its k-points, surface states and underside included, so they aren't the material's own. The dipole is the whole cell's, and is positive where its positive end is on top. The room above a site is the mean distance to the inhibitors' nearest heavy atom from points 1.5, 3 and 4.5 Å above it, each counted up to 6 Å. Positions are those of the precursor and the atoms that hold it, with the vacuum along +z.", "rates": "Rates are by transition-state theory, from each named method's energies on r²SCAN+rVV10's structures, with a value for each temperature. The spread is the range of the methods' logarithms. rev-vdW-DF2 and optB88-vdW are close kin, so their agreement shows little. Gases are ideal, with their translation, rigid rotation, symmetry number and spin. Estimated vibrations come from a rule of ours, which turns a gas's rigid motions into soft vibrations and is fitted to calculated ones, so their prefactors are only typical ones. On 919 calculated states, most of them outside that fit, it misses the free energy's thermal part by 12% on average (about 13-fold in a rate at 280 °C), and by far more with bulky ligands, so it's shifted to match a like calculated state where there is one. For a bulky precursor that is bonded or reacting on an insulator's layer, that shift instead comes from fits of ours to how tightly its structure is held, made on about 4,000 calculated states. With each face left out in turn, they miss those states' thermal part by 5% on average (about threefold in a rate at 250 °C). They're less sure in the most crowded states, and at a top that is no saddle. Every site is taken to cover 0.2 nm², to match the calculated one, to ignore its neighbours and to trap each molecule that strikes it while it's empty. Desorption follows from that by detailed balance. “At once” marks a constant over kT/h, about 10¹³ s⁻¹, where this theory fails and no spread is given. A reaction's rate is how fast an unreacted site is converted for good, if that were its only reaction. A product can fall back until its by-product leaves, or until a further step uses it up, which is assumed to take a second. Only the time that a site spends unreacted is counted, so a rate can exceed that step's. The rate includes the wait for a molecule, so it can't exceed the collisions, and methods that all reach that limit may still differ on the barrier. Tunnelling, other conformers and a weakly bound molecule's free gliding are left out, so the spread isn't the whole error. These are single steps on an ideal face, and not rates of growth."}, "known_errors": ["This method's transition states missed our check against measurements: r²SCAN+rVV10 put 18 of 19, mostly of small molecules on silicon and metals, lower against the gas than experiments do, and was off by 0.38 eV on average (76% of their mean size, or 3.7 decades in a rate at 250 °C), and rev-vdW-DF2 by 0.30 eV (59%). A second check judged r²SCAN+rVV10's mean errors by pass marks that we fixed beforehand. Its measurements are mostly of small molecules, and its desorptions mostly of weakly bound ones, near 200 K. The 55 free-energy barriers to desorption from metals were 22% off, mostly too high, which passes, but is no better than guessing one value for all (rev-vdW-DF2 was 30% off, mostly too low, and misses). Without Au and Ag r²SCAN+rVV10's error is 32%, which would miss. The 31 on bare oxides and graphite were 18% off, which passes (rev-vdW-DF2 was 29% off, and misses). The 20 prefactors of desorption were 1.5 decades off, mostly too high, which only just passes, but is no better than guessing one value for all. The 16 free-energy barriers to a first reaction on metals were 26% off, mostly too low, which misses (rev-vdW-DF2 was 26% off, mostly too low, and misses). The 14 free-energy barriers to a layer's decomposition on metals were 51% off, mostly too high, which misses, and is no better than guessing one value for all (rev-vdW-DF2 was 50% off, and misses). The worst was four times too high, in a perfect layer that left its fragments no free site, and 3 more layers gave no value. The 10 chances that a precursor reacts at a collision were 4.2 decades off, too high in 8, which misses, and is no better than guessing one value for all (rev-vdW-DF2 was 4.0 decades off, too high in 8, and misses). About half of those references are our estimates from the dose that saturates a face, whereas the calculation is for its best site. The 12 chances that H₂ or CH₄ reacts at a collision with a metal were 1.6 decades off, too high in 12, which passes (rev-vdW-DF2 was 1.0 decades off, too high in 10, and passes). The 43 full layers' densities were 27% off, which misses. On metals the outcome was right for 42 of 43 molecules that react on heating, and 18 of 27 that leave whole, which misses. Another 5 of its slowest cases hadn't ended. No rate was checked for a precursor of Mo, Ru or Hf, on a native oxide, or for any precursor on a layer.", "The layer is one packing in a small periodic cell, on an ideal slab, and a missing molecule repeats in every cell. A real layer has a range of gaps, and boundaries and dirt, and can spread aside to make room. A co-reactant can also change it, as by hydrolysing a silane's remaining ligands. So these numbers don't say whether a real film grows. No barrier in a layer has been checked against a measurement.", "Forty cases on layers were searched again, from another seed and with twice the effort. In r²SCAN+rVV10, 76 bound states moved by 0.06 eV on average (5% of the binding), and three were lower by 0.2 to 0.9 eV. 126 reactions' tops moved by 0.15 eV (13% of their mean distance from the gas's level): 12 were lower by 0.2 to 1.3 eV, and 14 higher by 0.2 to 1.0. So the fastest rate at 250 °C moved over a hundredfold on 17 of 75 faces. Both searches share their potentials and their rules for sites, and can miss the same path.", "Outside the rates, energies are electronic ones, extrapolated to no smearing, with no zero-point, thermal or entropy terms and no spin–orbit coupling. They hold for this slab and coverage, and the slab's size wasn't varied for this case.", "These are calculated steps on ideal slabs, and no forecast of whether or where a film grows, even where the methods agree. A rule that we built on such steps called 22 of 50 published cases of selective deposition rightly (44%), where always saying “no selectivity” gets 25.", "The SiOCH slab may not be in its lowest form. "], "doubts": ["This is one patch of 1.5 nm² of one glass, whose sites differ from each other and from other patches'. It has strained small rings, and hollows about 5 Å deep. Its methyls are all on top, where a real low-k film also has them inside, and often pores."], "on_the_full_layer": {"the_layer_alone": {"room_above_the_roomiest_site_Å": 5.7, "gap_eV": {"r²SCAN+rVV10": 5.95, "HSE06-D3(BJ)": 6.91}, "band_edges_from_the_vacuum_eV": {"r²SCAN+rVV10": {"highest_filled": -7.03, "lowest_empty": -1.08}, "HSE06-D3(BJ)": {"highest_filled": -7.78, "lowest_empty": -0.87}}, "dipole_e_Å": 0.14}, "binding": {"value": {"quantity": "adsorption energy of the whole precursor, which is negative where it binds", "eV": {"r²SCAN+rVV10": -0.77, "HSE06-D3(BJ)": -0.85, "optB88-vdW": -0.93, "rev-vdW-DF2": -0.67, "ωB97M-V": -0.82}, "agreement": "The slab's 5 methods with dispersion agree on the sign, and span 0.26 eV, or 34% of r²SCAN+rVV10's value."}, "held_by": "no bond or hydrogen bond, going by distances", "shortest_distances_Å": {"its C to an inhibitor's H": 2.2}, "height_of_its_Ru_above_the_undisturbed_layer's_highest_heavy_atom_Å": 1.0, "bader_charge_of_the_bound_molecule_e": 0.03}, "reactions": [{"sort": "exchange of its C₅H₅ with the face's O–H", "equation": "O–H* + RuCp₂ → O–Ru(C₅H₅)* + CpH"}, {"sort": "an attack at the inhibitor's own O–H, with the precursor bonding to that group's free O", "equation": "[C₄H₉O₃P]H* + RuCp₂ → [C₄H₉O₃P]Ru(C₅H₅)* + CpH", "outcome": "DFT converged a saddle, which in the learned potential leads from the whole precursor to the products. On the way in between the inhibitors, the potential found no hump that lay above both its own top of the reaction and a level 1.1 eV under the gas.", "values": [{"quantity": "energy of the saddle, from the layer and the gas apart", "eV": {"r²SCAN+rVV10": 1.46, "HSE06-D3(BJ)": 1.6, "optB88-vdW": 1.15, "rev-vdW-DF2": 1.4, "ωB97M-V": 1.86}, "agreement": "The slab's 5 methods with dispersion agree on the sign, and span 0.71 eV, or 49% of r²SCAN+rVV10's value."}, {"quantity": "barrier, from the bound precursor to the saddle", "eV": {"r²SCAN+rVV10": 2.22, "HSE06-D3(BJ)": 2.44, "optB88-vdW": 2.08, "rev-vdW-DF2": 2.07, "ωB97M-V": 2.69}, "agreement": "The slab's 5 methods with dispersion span 0.62 eV, or 28% of r²SCAN+rVV10's value."}, {"quantity": "reaction energy with all the products on the surface, from the layer and the gas apart", "eV": {"r²SCAN+rVV10": 0.49, "HSE06-D3(BJ)": 0.64, "optB88-vdW": 0.18, "rev-vdW-DF2": 0.45, "ωB97M-V": 0.76}, "agreement": "The slab's 5 methods with dispersion agree on the sign, and span 0.58 eV, or 118% of r²SCAN+rVV10's value."}, {"quantity": "reaction energy with its last product in the gas, from the layer and the gas apart", "eV": {"r²SCAN+rVV10": 1.77, "HSE06-D3(BJ)": 1.77, "optB88-vdW": 1.49, "rev-vdW-DF2": 1.75, "ωB97M-V": 1.78}, "agreement": "The slab's 5 methods with dispersion agree on the sign, and span 0.29 eV, or 16% of r²SCAN+rVV10's value."}], "states": [{"state": "the reaction's top", "energy_eV": 1.46, "lengths_Å": {"H125–C127": 1.38, "Ru126–O114": 2.21, "O115–H125": 1.21, "Ru126–C127": 3.08, "Ru126–C128": 2.45, "Ru126–C129": 2.13, "Ru126–C130": 2.39, "Ru126–C131": 3.01}, "height_of_its_Ru_above_the_undisturbed_layer's_highest_heavy_atom_Å": 1.2, "bonded_neighbours_Å": {"O114": "P112 1.50, Ru126 2.21", "O115": "H125 1.21, P112 1.53", "H125": "O115 1.21, C127 1.38", "Ru126": "8 C at 2.09 to 2.45, O114 2.21", "C127": "H132 1.09, H125 1.38, C131 1.42, C128 1.47"}, "bader_charges_e": {"O114": -1.51, "O115": -1.46, "H125": 0.47, "Ru126": 0.82, "C127": -0.18}, "gap_eV": {"r²SCAN+rVV10": 2.2, "HSE06-D3(BJ)": 3.2}, "dipole_e_Å": -0.02}, {"state": "the products on the surface", "energy_eV": 0.49, "lengths_Å": {"H125–C127": 1.08, "Ru126–O114": 2.13, "O115–H125": 2.27, "Ru126–C127": 2.75, "Ru126–C128": 2.25, "Ru126–C129": 2.15, "Ru126–C130": 2.16, "Ru126–C131": 2.26}, "height_of_its_Ru_above_the_undisturbed_layer's_highest_heavy_atom_Å": 1.3, "bonded_neighbours_Å": {"O114": "P112 1.53, Ru126 2.13", "O115": "P112 1.48", "H125": "C127 1.08", "Ru126": "O114 2.13, 9 C at 2.15 to 2.26", "C127": "H125 1.08, H132 1.10, C131 1.51, C128 1.51"}, "bader_charges_e": {"O114": -1.46, "O115": -1.55, "H125": 0.08, "Ru126": 0.92, "C127": 0.07}, "gap_eV": {"r²SCAN+rVV10": 2.92, "HSE06-D3(BJ)": 4.08}, "dipole_e_Å": 0.4}, {"state": "the surface without what leaves", "energy_eV": 1.77, "lengths_Å": {"Ru126–O114": 2.03}, "height_of_its_Ru_above_the_undisturbed_layer's_highest_heavy_atom_Å": -0.5, "bonded_neighbours_Å": {"O114": "P112 1.55, Ru126 2.03", "O115": "P112 1.47", "Ru126": "O114 2.03, O73 2.25, C138 2.07, C139 2.09, C140 2.09, C137 2.11, C141 2.14"}, "bader_charges_e": {"O114": -1.46, "O115": -1.54, "Ru126": 0.85}, "gap_eV": {"r²SCAN+rVV10": 2.5, "HSE06-D3(BJ)": 3.86}, "dipole_e_Å": -0.32}], "positions_Å": {"the reaction's top": "P112 11.28 0.15 17.21; O114 11.90 -1.22 17.07; O115 9.85 0.13 17.74; H125 9.64 -1.01 18.12; Ru126 12.47 -2.59 18.71; C127 9.41 -2.24 18.71; C128 10.31 -2.44 19.85; C129 10.95 -3.69 19.71; C130 10.67 -4.14 18.36; C131 9.68 -3.31 17.81; H132 8.39 -1.87 18.85; H133 10.25 -1.88 20.77; H134 11.38 -4.29 20.50; H135 11.04 -5.05 17.92; H136 9.25 -3.44 16.83; C137 14.33 -3.55 18.14; C138 13.90 -3.95 19.45; C139 13.84 -2.78 20.28; C140 14.25 -1.66 19.47; C141 14.56 -2.15 18.17; H142 14.46 -4.19 17.29; H143 13.66 -4.96 19.76; H144 13.57 -2.74 21.32; H145 14.35 -0.64 19.81; H146 14.83 -1.56 17.31"}}], "rates": {"celsius": [150, 250, 350], "gas_pressure_Pa": 10, "log10_collisions_with_a_site_per_second": [4.2, 4.2, 4.1], "the_whole_molecule": {"vibrations": "estimated", "entropy_of_adsorption_J_per_mol_K_at_250_C_and_1_bar": -160, "desorption": {"log10_prefactor_per_second_at_250_C": 16.3, "arrhenius_activation_energy_eV_at_250_C": {"r²SCAN+rVV10": 0.65, "rev-vdW-DF2": 0.55, "optB88-vdW": 0.81, "HSE06-D3(BJ)": 0.74, "ωB97M-V": 0.71}, "log10_rate_constant_per_second": {"r²SCAN+rVV10": [8.5, 10.0, 11.0], "rev-vdW-DF2": [9.7, 11.0, 11.8], "optB88-vdW": [6.6, 8.4, 9.7], "HSE06-D3(BJ)": [7.5, 9.2, 10.3], "ωB97M-V": [7.8, 9.5, 10.5], "spread": [3.1, 2.6, 2.1]}}, "log10_share_of_sites_taken_if_it_did_not_react": {"r²SCAN+rVV10": [-4.3, -5.8, -6.9], "rev-vdW-DF2": [-5.5, -6.8, -7.7], "optB88-vdW": [-2.3, -4.3, -5.5], "HSE06-D3(BJ)": [-3.3, -5.0, -6.2], "ωB97M-V": [-3.6, -5.3, -6.4], "spread": [3.2, 2.5, 2.2]}}, "reactions": [{"equation": "O–H* + RuCp₂ → O–Ru(C₅H₅)* + CpH"}, {"equation": "[C₄H₉O₃P]H* + RuCp₂ → [C₄H₉O₃P]Ru(C₅H₅)* + CpH, where the inhibitor's group is in square brackets", "vibrations": "estimated", "over_its_transition_state_from_the_bound_molecule": {"log10_prefactor_per_second_at_250_C": 12.0, "arrhenius_activation_energy_eV_at_250_C": {"r²SCAN+rVV10": 2.09, "rev-vdW-DF2": 1.94, "optB88-vdW": 1.95, "HSE06-D3(BJ)": 2.32, "ωB97M-V": 2.56}, "log10_rate_constant_per_second": {"r²SCAN+rVV10": [-12.9, -8.2, -5.0], "rev-vdW-DF2": [-11.1, -6.7, -3.7], "optB88-vdW": [-11.2, -6.8, -3.8], "HSE06-D3(BJ)": [-15.6, -10.4, -6.8], "ωB97M-V": [-18.5, -12.7, -8.7], "spread": [7.4, 6.0, 5.0]}}, "log10_reverse_rate_constant_per_second": {"r²SCAN+rVV10": [3.4, 5.3, 6.6], "rev-vdW-DF2": [3.5, 5.4, 6.7], "optB88-vdW": [3.3, 5.2, 6.6], "HSE06-D3(BJ)": [3.5, 5.4, 6.7], "ωB97M-V": [1.7, 3.9, 5.4], "spread": [1.8, 1.5, 1.3]}, "desorption_of_its_by_product": {"log10_prefactor_per_second_at_250_C": 18.2, "arrhenius_activation_energy_eV_at_250_C": {"r²SCAN+rVV10": 1.16, "rev-vdW-DF2": 1.19, "optB88-vdW": 1.19, "HSE06-D3(BJ)": 1.01, "ωB97M-V": 0.91}, "log10_rate_constant_per_second": {"r²SCAN+rVV10": [4.3, 7.0, 8.8], "rev-vdW-DF2": [4.0, 6.8, 8.6], "optB88-vdW": [4.0, 6.8, 8.6], "HSE06-D3(BJ)": [6.1, 8.4, 10.0], "ωB97M-V": [7.4, 9.5, 10.8], "spread": [3.4, 2.7, 2.2]}}, "log10_chance_that_a_colliding_molecule_reacts_before_it_leaves": {"r²SCAN+rVV10": [-21.5, -18.2, -16.0], "rev-vdW-DF2": [-20.9, -17.7, -15.5], "optB88-vdW": [-17.9, -15.3, -13.5], "HSE06-D3(BJ)": [-23.1, -19.6, -17.1], "ωB97M-V": [-26.3, -22.1, -19.3], "spread": [8.4, 6.8, 5.8]}, "log10_rate_per_site_per_second_if_it_were_the_only_reaction": {"r²SCAN+rVV10": [-17.3, -14.0, -11.8], "rev-vdW-DF2": [-16.7, -13.5, -11.4], "optB88-vdW": [-13.7, -11.1, -9.4], "HSE06-D3(BJ)": [-18.9, -15.4, -13.0], "ωB97M-V": [-22.1, -18.0, -15.1], "spread": [8.4, 6.9, 5.7]}}]}}, "run_times": ["annealing of the layer with the learned potential PET-MAD and D3(BJ) (125 atoms): 467 s on 16 vCPUs (AMD EPYC).", "search for the precursor's poses on the layer with the learned potential PET-MAD and D3(BJ) (146 atoms): 865 s on 16 vCPUs (AMD EPYC).", "search for the precursor's reaction in the layer with the learned potential PET-MAD and D3(BJ), 2 runs (146 atoms): 2,384 to 2,977 s each on 16 vCPUs (AMD EPYC, Intel Xeon).", "r²SCAN+rVV10 relaxation of a molecule in the DFT code, with the learned potential PET-MAD choosing the steps, 2 runs (11 to 21 atoms): 28 to 29 s each on 8 vCPUs (AMD EPYC).", "r²SCAN+rVV10 single point of a molecule in the DFT code, with a search for lower electronic states, 2 runs (11 to 21 atoms): 53 to 63 s each on 8 vCPUs (AMD EPYC).", "r²SCAN+rVV10 relaxation, with the learned potential PET-MAD choosing the steps, 10 runs (125 to 146 atoms): 25 to 408 s each on 16 vCPUs (AMD EPYC, Intel Xeon).", "anneals by molecular dynamics, and relaxations with a learned potential, and not DFT, 3 runs (146 atoms): 128 to 154 s each on one shared H100.", "r²SCAN+rVV10 single point, with a search for lower electronic states, 8 runs (125 to 146 atoms): 64 to 273 s each on 16 vCPUs (AMD EPYC, Intel Xeon).", "r²SCAN+rVV10 search for a saddle in the DFT code, with the learned potential PET-MAD choosing the steps, 3 runs (146 atoms): 175 to 295 s each on 16 vCPUs (AMD EPYC, Intel Xeon).", "rev-vdW-DF2 single point, with a search for lower electronic states (125 atoms): 55 s on 16 vCPUs (AMD EPYC).", "optB88-vdW single point, with a search for lower electronic states (125 atoms): 50 s on 16 vCPUs (AMD EPYC).", "HSE06-D3(BJ) single point, with a search for lower electronic states (125 atoms): 15 s on one H100.", "ωB97M-V single point, with a search for lower electronic states (125 atoms): 29 s on one H200.", "rev-vdW-DF2 single point of a molecule in the DFT code, with a search for lower electronic states, 2 runs (11 to 21 atoms): 24 s each on 8 vCPUs (AMD EPYC).", "optB88-vdW single point of a molecule in the DFT code, with a search for lower electronic states, 2 runs (11 to 21 atoms): 17 to 28 s each on 8 vCPUs (AMD EPYC).", "HSE06-D3(BJ) single point of a molecule in the DFT code, with a search for lower electronic states (21 atoms): 12 s on one H200.", "ωB97M-V single point of a molecule in the DFT code, with a search for lower electronic states (21 atoms): 16 s on one H200.", "HSE06-D3(BJ) single point of a molecule in the DFT code, with a search for lower electronic states (11 atoms): 21 s on 8 vCPUs (AMD EPYC).", "ωB97M-V single point of a molecule in the DFT code, with a search for lower electronic states (11 atoms): 65 s on 8 vCPUs (AMD EPYC).", "rev-vdW-DF2 single points on 7 structures in the DFT code, with a search for lower electronic states (146 atoms): 874 s on 16 vCPUs (AMD EPYC).", "optB88-vdW single points on 7 structures in the DFT code, with a search for lower electronic states (146 atoms): 694 s on 16 vCPUs (Intel Xeon).", "HSE06-D3(BJ) single points on 7 structures in the DFT code, with a search for lower electronic states (146 atoms): 1,752 s on 16 vCPUs (AMD EPYC).", "ωB97M-V single points on 7 structures in the DFT code, with a search for lower electronic states (146 atoms): 5,826 s on 16 vCPUs (AMD EPYC)."]}